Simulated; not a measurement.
{"material": "amorphous Ti₀.₇Sc₀.₃O₁.₁₃N₀.₄₈ on GaN", "family": "amorphous insulators on GaN and silicon carbide", "design": {"channel": "GaN", "host": "Ti", "guest": "Sc", "share": 0.3, "nitrogen": 0.3}, "what": "one periodic stack of amorphous Ti₀.₇Sc₀.₃O₁.₁₃N₀.₄₈ and GaN(0001), with two interfaces", "formula": "Ga120Sc13Ti30H18N143O54", "method": "Quenched from the melt with the learned potential PET-MAD, and partly relaxed in r²SCAN with the channel's inner planes held. The barriers use this stack's line-up, HSE06 edges for the channel, and dielectric-dependent PBE0 edges for the vibrating glass. The channel is two mirrored halves, whose backs are capped with hydrogen and face each other across a gap.", "check_against_measurements": {"summary": "Barriers for holes were compared with 18 photoemission values from three groups, mostly of simple oxides on GaN. A change of insulator within one group's values was 0.63 eV off, against 1.03 eV for predicting no change, but among the metal oxides alone it was hardly better than predicting no change. Barriers for electrons failed the same check (1.6 eV off, no better than no change), and oxynitrides, the interface's own dipole and the other properties are unchecked.", "properties": {"barrier for holes": {"bar": "missed, with an error in a change of 0.63 eV, where 0.5 was allowed and predicting no change gives 1.03", "least_change_taken_as_resolved": "0.65 eV"}}, "failed": {"barrier for electrons": "an error in a change of 1.63 eV, against a bar of 0.50 and 1.60 for predicting no change"}}, "known_limit": "Against 12 measured cases on GaN and SiC, ten of this method's conduction edges were within about 0.8 eV, as often high as low. MgO's was about 3 eV too low, and that of an oxide of Al and Ti 1.5 eV too high. So a change in the barrier for electrons between insulators was no better than predicting none.", "caveats": ["By our own rule, a cell is partly crystallised if its cations' strongest Bragg peak is over half a perfect crystal's. Glassy ones have 0.15 to 0.4 of it, and some lie between.", "The hybrid's gaps of these glasses can miss those of real films by about 2 eV either way. Silica's is 9.9 eV against a measured 8.9 (Afanas'ev and Stesmans, 2000), and MgO's barriers on GaN are 2.3 eV for holes and 0.1 for electrons, against a measured 1.2 and 2.8 (Supardan and colleagues, 2019)."], "against_photoemission": "This very pair wasn't compared. In the check's TiO₂ on GaN, the insulator's conduction edge over the channel's valence edge is 0.53 eV above one group's measured value, and the barrier for holes is 0.34 eV above one group's measured value. Nitrogen moves the valence edge, and this design may miss by another amount.", "quench_ps": 14.1, "partly_crystallised": false, "strongest_bragg_peak_of_the_cations": 0.295, "barriers_ev": {"electrons": 0.098, "holes": 0.064}, "r2scan_gap_at_one_k_point_ev": 2.09, "largest_force_left_ev_angstrom": 0.129, "structure_from_learned_potential": {"lattice_angstrom": [[9.567, 5.524, 0.0], [-9.567, 5.524, 0.0], [0.0, 0.0, 44.068]], "sites_fractional": [["Ga", 0.9988, 0.4985, 0.6378], ["Ga", 0.1663, 0.8368, 0.6349], ["Ga", 0.9984, 0.0004, 0.6373], ["Ga", 0.1635, 0.3298, 0.6382], ["Ga", 0.3352, 0.6662, 0.6342], ["Ga", 0.3336, 0.1677, 0.6367], ["Ga", 0.4988, 0.4983, 0.635], ["Ga", 0.6629, 0.832, 0.6376], ["Ga", 0.4985, 0.9991, 0.6367], ["Ga", 0.6645, 0.3336, 0.6362], ["Ga", 0.8281, 0.6624, 0.6371], ["Ga", 0.8315, 0.1655, 0.6371], ["N", 0.1664, 0.6675, 0.6223], ["N", 0.3331, 0.0016, 0.6215], ["N", 0.1649, 0.1647, 0.6224], ["N", 0.329, 0.4953, 0.622], ["N", 0.4995, 0.834, 0.6213], ["N", 0.4995, 0.3326, 0.6213], ["N", 0.665, 0.6671, 0.6217], ["N", 0.8312, 0.998, 0.6226], ["N", 0.6669, 0.1682, 0.6221], ["N", 0.8324, 0.4993, 0.6225], ["N", 0.9954, 0.8314, 0.6229], ["N", 0.9996, 0.3322, 0.6227], ["Ga", 0.1663, 0.6665, 0.5778], ["Ga", 0.3338, 0.0006, 0.5775], ["Ga", 0.1665, 0.1666, 0.578], ["Ga", 0.3322, 0.4986, 0.5776], ["Ga", 0.5006, 0.8339, 0.5774], ["Ga", 0.5001, 0.333, 0.5773], ["Ga", 0.6668, 0.6673, 0.5777], ["Ga", 0.833, 0.9997, 0.5781], ["Ga", 0.667, 0.1671, 0.5779], ["Ga", 0.8334, 0.4999, 0.578], ["Ga", 0.9989, 0.8331, 0.578], ["Ga", 0.0003, 0.3331, 0.5783], ["N", 0.0, 0.5, 0.5632], ["N", 0.1667, 0.8333, 0.5632], ["N", 0.0, 0.0, 0.5632], ["N", 0.1667, 0.3333, 0.5632], ["N", 0.3333, 0.6667, 0.5632], ["N", 0.3333, 0.1667, 0.5632], ["N", 0.5, 0.5, 0.5632], ["N", 0.6667, 0.8333, 0.5632], ["N", 0.5, 0.0, 0.5632], ["N", 0.6667, 0.3333, 0.5632], ["N", 0.8333, 0.6667, 0.5632], ["N", 0.8333, 0.1667, 0.5632], ["Ga", 0.0, 0.5, 0.5188], ["Ga", 0.1667, 0.8333, 0.5188], ["Ga", 0.0, 0.0, 0.5188], ["Ga", 0.1667, 0.3333, 0.5188], ["Ga", 0.3333, 0.6667, 0.5188], ["Ga", 0.3333, 0.1667, 0.5188], ["Ga", 0.5, 0.5, 0.5188], ["Ga", 0.6667, 0.8333, 0.5188], ["Ga", 0.5, 0.0, 0.5188], ["Ga", 0.6667, 0.3333, 0.5188], ["Ga", 0.8333, 0.6667, 0.5188], ["Ga", 0.8333, 0.1667, 0.5188], ["N", 0.1667, 0.6667, 0.5043], ["N", 0.3333, 1.0, 0.5043], ["N", 0.1667, 0.1667, 0.5043], ["N", 0.3333, 0.5, 0.5043], ["N", 0.5, 0.8333, 0.5043], ["N", 0.5, 0.3333, 0.5043], ["N", 0.6667, 0.6667, 0.5043], ["N", 0.8333, 1.0, 0.5043], ["N", 0.6667, 0.1667, 0.5043], ["N", 0.8333, 0.5, 0.5043], ["N", 0.0, 0.8333, 0.5043], ["N", 1.0, 0.3333, 0.5043], ["Ga", 0.1667, 0.6667, 0.4599], ["Ga", 0.3333, 1.0, 0.4599], ["Ga", 0.1667, 0.1667, 0.4599], ["Ga", 0.3333, 0.5, 0.4599], ["Ga", 0.5, 0.8333, 0.4599], ["Ga", 0.5, 0.3333, 0.4599], ["Ga", 0.6667, 0.6667, 0.4599], ["Ga", 0.8333, 1.0, 0.4599], ["Ga", 0.6667, 0.1667, 0.4599], ["Ga", 0.8333, 0.5, 0.4599], ["Ga", 0.0, 0.8333, 0.4599], ["Ga", 1.0, 0.3333, 0.4599], ["N", 0.0, 0.5, 0.4454], ["N", 0.1667, 0.8333, 0.4454], ["N", 0.0, 0.0, 0.4454], ["N", 0.1667, 0.3333, 0.4454], ["N", 0.3333, 0.6667, 0.4454], ["N", 0.3333, 0.1667, 0.4454], ["N", 0.5, 0.5, 0.4454], ["N", 0.6667, 0.8333, 0.4454], ["N", 0.5, 0.0, 0.4454], ["N", 0.6667, 0.3333, 0.4454], ["N", 0.8333, 0.6667, 0.4454], ["N", 0.8333, 0.1667, 0.4454], ["Ga", 0.0, 0.5, 0.4009], ["Ga", 0.1667, 0.8333, 0.4009], ["Ga", 0.0, 0.0, 0.4009], ["Ga", 0.1667, 0.3333, 0.4009], ["Ga", 0.3333, 0.6667, 0.4009], ["Ga", 0.3333, 0.1667, 0.4009], ["Ga", 0.5, 0.5, 0.4009], ["Ga", 0.6667, 0.8333, 0.4009], ["Ga", 0.5, 0.0, 0.4009], ["Ga", 0.6667, 0.3333, 0.4009], ["Ga", 0.8333, 0.6667, 0.4009], ["Ga", 0.8333, 0.1667, 0.4009], ["N", 0.1667, 0.6667, 0.3864], ["N", 0.3333, 1.0, 0.3864], ["N", 0.1667, 0.1667, 0.3864], ["N", 0.3333, 0.5, 0.3864], ["N", 0.5, 0.8333, 0.3864], ["N", 0.5, 0.3333, 0.3864], ["N", 0.6667, 0.6667, 0.3864], ["N", 0.8333, 1.0, 0.3864], ["N", 0.6667, 0.1667, 0.3864], ["N", 0.8333, 0.5, 0.3864], ["N", 0.0, 0.8333, 0.3864], ["N", 1.0, 0.3333, 0.3864], ["H", 0.3333, 1.0, 0.3633], ["H", 0.1667, 0.1667, 0.3633], ["H", 0.3333, 0.5, 0.3633], ["H", 0.5, 0.8333, 0.3633], ["H", 0.6667, 0.6667, 0.3633], ["H", 0.6667, 0.1667, 0.3633], ["H", 0.8333, 0.5, 0.3633], ["H", 0.0, 0.8333, 0.3633], ["H", 1.0, 0.3333, 0.3633], ["Ga", 0.9937, 0.492, 0.9994], ["Ga", 0.1703, 0.8395, 0.9998], ["Ga", 0.0035, 0.0002, 0.9964], ["Ga", 0.1704, 0.3371, 0.9991], ["Ga", 0.3325, 0.6679, 0.9991], ["Ga", 0.3353, 0.1727, 0.0013], ["Ga", 0.5004, 0.5047, 0.0005], ["Ga", 0.6649, 0.8358, 0.0003], ["Ga", 0.4984, 0.0023, 0.0026], ["Ga", 0.6669, 0.3346, 0.0016], ["Ga", 0.8342, 0.6672, 0.0027], ["Ga", 0.8312, 0.1644, 0.9991], ["N", 0.1619, 0.6655, 0.0126], ["N", 0.333, 0.004, 0.0154], ["N", 0.1648, 0.1679, 0.0138], ["N", 0.3334, 0.5024, 0.0152], ["N", 0.4969, 0.8343, 0.0153], ["N", 0.5022, 0.3381, 0.0154], ["N", 0.6685, 0.671, 0.015], ["N", 0.8368, 0.0003, 0.0128], ["N", 0.6681, 0.1688, 0.0152], ["N", 0.8339, 0.4993, 0.0153], ["N", 0.0015, 0.8357, 0.0144], ["N", 0.9997, 0.329, 0.0141], ["Ga", 0.1662, 0.6665, 0.058], ["Ga", 0.3331, 0.0004, 0.0595], ["Ga", 0.1656, 0.1667, 0.0583], ["Ga", 0.3331, 0.5001, 0.059], ["Ga", 0.4994, 0.8328, 0.0592], ["Ga", 0.5003, 0.3341, 0.0593], ["Ga", 0.6665, 0.6672, 0.0592], ["Ga", 0.8346, 0.0002, 0.058], ["Ga", 0.6676, 0.1672, 0.0593], ["Ga", 0.8339, 0.4997, 0.0595], ["Ga", 0.0008, 0.8347, 0.0587], ["Ga", 0.0002, 0.3324, 0.0586], ["N", 0.0, 0.5, 0.0735], ["N", 0.1667, 0.8333, 0.0735], ["N", 0.0, 0.0, 0.0735], ["N", 0.1667, 0.3333, 0.0735], ["N", 0.3333, 0.6667, 0.0735], ["N", 0.3333, 0.1667, 0.0735], ["N", 0.5, 0.5, 0.0735], ["N", 0.6667, 0.8333, 0.0735], ["N", 0.5, 0.0, 0.0735], ["N", 0.6667, 0.3333, 0.0735], ["N", 0.8333, 0.6667, 0.0735], ["N", 0.8333, 0.1667, 0.0735], ["Ga", 0.0, 0.5, 0.1179], ["Ga", 0.1667, 0.8333, 0.1179], ["Ga", 0.0, 0.0, 0.1179], ["Ga", 0.1667, 0.3333, 0.1179], ["Ga", 0.3333, 0.6667, 0.1179], ["Ga", 0.3333, 0.1667, 0.1179], ["Ga", 0.5, 0.5, 0.1179], ["Ga", 0.6667, 0.8333, 0.1179], ["Ga", 0.5, 0.0, 0.1179], ["Ga", 0.6667, 0.3333, 0.1179], ["Ga", 0.8333, 0.6667, 0.1179], ["Ga", 0.8333, 0.1667, 0.1179], ["N", 0.1667, 0.6667, 0.1324], ["N", 0.3333, 1.0, 0.1324], ["N", 0.1667, 0.1667, 0.1324], ["N", 0.3333, 0.5, 0.1324], ["N", 0.5, 0.8333, 0.1324], ["N", 0.5, 0.3333, 0.1324], ["N", 0.6667, 0.6667, 0.1324], ["N", 0.8333, 1.0, 0.1324], ["N", 0.6667, 0.1667, 0.1324], ["N", 0.8333, 0.5, 0.1324], ["N", 0.0, 0.8333, 0.1324], ["N", 1.0, 0.3333, 0.1324], ["Ga", 0.1667, 0.6667, 0.1768], ["Ga", 0.3333, 1.0, 0.1768], ["Ga", 0.1667, 0.1667, 0.1768], ["Ga", 0.3333, 0.5, 0.1768], ["Ga", 0.5, 0.8333, 0.1768], ["Ga", 0.5, 0.3333, 0.1768], ["Ga", 0.6667, 0.6667, 0.1768], ["Ga", 0.8333, 1.0, 0.1768], ["Ga", 0.6667, 0.1667, 0.1768], ["Ga", 0.8333, 0.5, 0.1768], ["Ga", 0.0, 0.8333, 0.1768], ["Ga", 1.0, 0.3333, 0.1768], ["N", 0.0, 0.5, 0.1913], ["N", 0.1667, 0.8333, 0.1913], ["N", 0.0, 0.0, 0.1913], ["N", 0.1667, 0.3333, 0.1913], ["N", 0.3333, 0.6667, 0.1913], ["N", 0.3333, 0.1667, 0.1913], ["N", 0.5, 0.5, 0.1913], ["N", 0.6667, 0.8333, 0.1913], ["N", 0.5, 0.0, 0.1913], ["N", 0.6667, 0.3333, 0.1913], ["N", 0.8333, 0.6667, 0.1913], ["N", 0.8333, 0.1667, 0.1913], ["Ga", 0.0, 0.5, 0.2357], ["Ga", 0.1667, 0.8333, 0.2357], ["Ga", 0.0, 0.0, 0.2357], ["Ga", 0.1667, 0.3333, 0.2357], ["Ga", 0.3333, 0.6667, 0.2357], ["Ga", 0.3333, 0.1667, 0.2357], ["Ga", 0.5, 0.5, 0.2357], ["Ga", 0.6667, 0.8333, 0.2357], ["Ga", 0.5, 0.0, 0.2357], ["Ga", 0.6667, 0.3333, 0.2357], ["Ga", 0.8333, 0.6667, 0.2357], ["Ga", 0.8333, 0.1667, 0.2357], ["N", 0.1667, 0.6667, 0.2503], ["N", 0.3333, 1.0, 0.2503], ["N", 0.1667, 0.1667, 0.2503], ["N", 0.3333, 0.5, 0.2503], ["N", 0.5, 0.8333, 0.2503], ["N", 0.5, 0.3333, 0.2503], ["N", 0.6667, 0.6667, 0.2503], ["N", 0.8333, 1.0, 0.2503], ["N", 0.6667, 0.1667, 0.2503], ["N", 0.8333, 0.5, 0.2503], ["N", 0.0, 0.8333, 0.2503], ["N", 1.0, 0.3333, 0.2503], ["H", 0.3333, 1.0, 0.2734], ["H", 0.1667, 0.1667, 0.2734], ["H", 0.3333, 0.5, 0.2734], ["H", 0.5, 0.8333, 0.2734], ["H", 0.6667, 0.6667, 0.2734], ["H", 0.6667, 0.1667, 0.2734], ["H", 0.8333, 0.5, 0.2734], ["H", 0.0, 0.8333, 0.2734], ["H", 1.0, 0.3333, 0.2734], ["Ti", 0.2621, 0.5195, 0.8647], ["Sc", 0.153, 0.5153, 0.9337], ["O", 0.561, 0.8967, 0.7386], ["N", 0.3345, 0.3072, 0.792], ["N", 0.4902, 0.4947, 0.6783], ["O", 0.8713, 0.7596, 0.8366], ["Ti", 0.6506, 0.0494, 0.8236], ["O", 0.5209, 0.8436, 0.9109], ["N", 0.3445, 0.1159, 0.8462], ["O", 0.8368, 0.4394, 0.9], ["O", 0.9988, 0.998, 0.6806], ["N", 0.3448, 0.1967, 0.9584], ["Ti", 0.1998, 0.3549, 0.8066], ["Ti", 0.2054, 0.0601, 0.9343], ["Ti", 0.2309, 0.1878, 0.8648], ["N", 0.2128, 0.2008, 0.9074], ["O", 0.8199, 0.1909, 0.8465], ["O", 0.3616, 0.0626, 0.9095], ["Sc", 0.4747, 0.502, 0.7645], ["Sc", 0.9375, 0.1325, 0.8727], ["O", 0.9686, 0.4289, 0.9587], ["Ti", 0.1709, 0.6728, 0.6905], ["N", 0.8283, 0.9936, 0.7283], ["Ti", 0.5108, 0.207, 0.934], ["O", 0.9481, 0.2728, 0.9055], ["O", 0.1493, 0.5498, 0.8871], ["Ti", 0.3391, 0.3581, 0.9324], ["Ti", 0.7159, 0.9113, 0.7626], ["Sc", 0.84, 0.3486, 0.7042], ["N", 0.6418, 0.5067, 0.7955], ["Ti", 0.4853, 0.642, 0.6974], ["O", 0.0361, 0.2314, 0.7913], ["Sc", 0.1657, 0.4917, 0.744], ["O", 0.0045, 0.8541, 0.7305], ["O", 0.982, 0.7966, 0.8978], ["O", 0.6845, 0.9147, 0.8283], ["O", 0.7775, 0.4806, 0.7331], ["O", 0.019, 0.4609, 0.7789], ["O", 0.1882, 0.9903, 0.788], ["Ti", 0.4987, 0.1526, 0.7001], ["O", 0.8432, 0.6513, 0.9603], ["N", 0.9748, 0.2998, 0.7324], ["N", 0.701, 0.6371, 0.9059], ["N", 0.6201, 0.2833, 0.8489], ["Sc", 0.3934, 0.7136, 0.8012], ["O", 0.1691, 0.8364, 0.6777], ["N", 0.6264, 0.6709, 0.8535], ["O", 0.2027, 0.1746, 0.7316], ["N", 0.5162, 0.5291, 0.9576], ["O", 0.7488, 0.3025, 0.783], ["Ti", 0.4877, 0.1163, 0.8731], ["Sc", 0.0213, 0.6395, 0.8794], ["O", 0.0294, 0.9915, 0.9545], ["Ti", 0.5346, 0.5133, 0.8815], ["O", 0.1583, 0.2984, 0.6813], ["N", 0.5196, 0.3605, 0.9121], ["Sc", 0.5708, 0.8299, 0.8678], ["Ti", 0.4881, 0.6843, 0.9373], ["Ti", 0.7789, 0.478, 0.7759], ["O", 0.0676, 0.6512, 0.9261], ["O", 0.6389, 0.6479, 0.7258], ["Ti", 0.3084, 0.1468, 0.7654], ["Ti", 0.9068, 0.2719, 0.7723], ["O", 0.4796, 0.9362, 0.7972], ["Ti", 0.7971, 0.3403, 0.8627], ["O", 0.7952, 0.6477, 0.6795], ["Ti", 0.8131, 0.7805, 0.875], ["N", 0.8361, 0.1626, 0.6806], ["Sc", 0.8354, 0.8276, 0.7044], ["Sc", 0.1778, 0.9929, 0.7058], ["O", 0.0562, 0.0576, 0.8571], ["Ti", 0.9713, 0.1578, 0.7045], ["Ti", 0.3249, 0.3161, 0.7017], ["O", 0.6703, 0.3446, 0.9587], ["O", 0.3499, 0.5054, 0.7254], ["Ti", 0.6544, 0.989, 0.7012], ["N", 0.514, 0.0141, 0.6792], ["O", 0.7882, 0.1409, 0.9572], ["O", 0.6597, 0.3441, 0.68], ["O", 0.4886, 0.3638, 0.7295], ["N", 0.3318, 0.6566, 0.9563], ["N", 0.3832, 0.525, 0.9019], ["N", 0.0094, 0.5108, 0.6805], ["Ti", 0.0059, 0.7627, 0.9379], ["O", 0.4652, 0.1654, 0.7898], ["O", 0.7428, 0.0767, 0.7804], ["Ti", 0.6537, 0.5017, 0.7047], ["O", 0.2295, 0.7448, 0.7918], ["O", 0.4996, 0.0263, 0.9605], ["O", 0.9213, 0.4994, 0.8431], ["O", 0.3949, 0.6851, 0.8468], ["O", 0.1744, 0.876, 0.9579], ["O", 0.186, 0.6663, 0.7298], ["Ti", 0.6627, 0.5153, 0.9376], ["Ti", 0.6184, 0.0027, 0.9365], ["N", 0.3732, 0.0609, 0.7339], ["N", 0.6441, 0.8252, 0.681], ["O", 0.8256, 0.8424, 0.7823], ["O", 0.1697, 0.3211, 0.8516], ["O", 0.4212, 0.3821, 0.8512], ["N", 0.3428, 0.1766, 0.6799], ["O", 0.1703, 0.513, 0.8258], ["O", 0.1427, 0.7548, 0.8434], ["O", 0.661, 0.1762, 0.7243], ["O", 0.2983, 0.5169, 0.7802], ["Sc", 0.5443, 0.0726, 0.7607], ["O", 0.6357, 0.846, 0.9591], ["Ti", 0.8337, 0.301, 0.9291], ["Ti", 0.0792, 0.611, 0.8124], ["Ti", 0.7064, 0.693, 0.8133], ["N", 0.6435, 0.1604, 0.9101], ["O", 0.9411, 0.641, 0.7879], ["O", 0.791, 0.9324, 0.8842], ["Ti", 0.4772, 0.2884, 0.8225], ["Sc", 0.3046, 0.9327, 0.8194], ["N", 0.504, 0.9795, 0.8541], ["Sc", 0.9994, 0.8371, 0.7746], ["O", 0.5651, 0.7104, 0.7843], ["O", 0.1993, 0.365, 0.9567], ["O", 0.3345, 0.6618, 0.6774]]}, "structure_after_r2scan": {"lattice_angstrom": [[9.567, 5.524, 0.0], [-9.567, 5.524, 0.0], [0.0, 0.0, 44.068]], "sites_fractional": [["Ga", 0.9979, 0.4973, 0.6377], ["Ga", 0.1661, 0.8357, 0.6351], ["Ga", 0.9979, 0.9988, 0.6377], ["Ga", 0.163, 0.3282, 0.6384], ["Ga", 0.3347, 0.6652, 0.6342], ["Ga", 0.3331, 0.1665, 0.6369], ["Ga", 0.4985, 0.4976, 0.6351], ["Ga", 0.6625, 0.8311, 0.6377], ["Ga", 0.4983, 0.9982, 0.6367], ["Ga", 0.6642, 0.3326, 0.6364], ["Ga", 0.8275, 0.6616, 0.6372], ["Ga", 0.8315, 0.1645, 0.6375], ["N", 0.1661, 0.6667, 0.6223], ["N", 0.3328, 0.0005, 0.6216], ["N", 0.1643, 0.1635, 0.6225], ["N", 0.3283, 0.4943, 0.622], ["N", 0.4991, 0.833, 0.6212], ["N", 0.4992, 0.3318, 0.6214], ["N", 0.6647, 0.6663, 0.6217], ["N", 0.8314, 0.9974, 0.6227], ["N", 0.6669, 0.1675, 0.6222], ["N", 0.8317, 0.4985, 0.6224], ["N", 0.9952, 0.8304, 0.6231], ["N", 0.9996, 0.3311, 0.6228], ["Ga", 0.1663, 0.6665, 0.5778], ["Ga", 0.3339, 0.0006, 0.5777], ["Ga", 0.1663, 0.1664, 0.5782], ["Ga", 0.3321, 0.4984, 0.5777], ["Ga", 0.5006, 0.8339, 0.5775], ["Ga", 0.5, 0.3329, 0.5775], ["Ga", 0.6667, 0.6672, 0.5778], ["Ga", 0.833, 0.9996, 0.5783], ["Ga", 0.6671, 0.167, 0.578], ["Ga", 0.8332, 0.4999, 0.5781], ["Ga", 0.9988, 0.8331, 0.5782], ["Ga", 0.0002, 0.3329, 0.5784], ["N", 0.0, 0.5, 0.5632], ["N", 0.1667, 0.8333, 0.5632], ["N", 0.0, 0.0, 0.5632], ["N", 0.1667, 0.3333, 0.5632], ["N", 0.3333, 0.6667, 0.5632], ["N", 0.3333, 0.1667, 0.5632], ["N", 0.5, 0.5, 0.5632], ["N", 0.6667, 0.8333, 0.5632], ["N", 0.5, 0.0, 0.5632], ["N", 0.6667, 0.3333, 0.5632], ["N", 0.8333, 0.6667, 0.5632], ["N", 0.8333, 0.1667, 0.5632], ["Ga", 0.0, 0.5, 0.5188], ["Ga", 0.1667, 0.8333, 0.5188], ["Ga", 0.0, 0.0, 0.5188], ["Ga", 0.1667, 0.3333, 0.5188], ["Ga", 0.3333, 0.6667, 0.5188], ["Ga", 0.3333, 0.1667, 0.5188], ["Ga", 0.5, 0.5, 0.5188], ["Ga", 0.6667, 0.8333, 0.5188], ["Ga", 0.5, 0.0, 0.5188], ["Ga", 0.6667, 0.3333, 0.5188], ["Ga", 0.8333, 0.6667, 0.5188], ["Ga", 0.8333, 0.1667, 0.5188], ["N", 0.1667, 0.6667, 0.5043], ["N", 0.3333, 1.0, 0.5043], ["N", 0.1667, 0.1667, 0.5043], ["N", 0.3333, 0.5, 0.5043], ["N", 0.5, 0.8333, 0.5043], ["N", 0.5, 0.3333, 0.5043], ["N", 0.6667, 0.6667, 0.5043], ["N", 0.8333, 1.0, 0.5043], ["N", 0.6667, 0.1667, 0.5043], ["N", 0.8333, 0.5, 0.5043], ["N", 0.0, 0.8333, 0.5043], ["N", 1.0, 0.3333, 0.5043], ["Ga", 0.1667, 0.6667, 0.4599], ["Ga", 0.3333, 1.0, 0.4599], ["Ga", 0.1667, 0.1667, 0.4599], ["Ga", 0.3333, 0.5, 0.4599], ["Ga", 0.5, 0.8333, 0.4599], ["Ga", 0.5, 0.3333, 0.4599], ["Ga", 0.6667, 0.6667, 0.4599], ["Ga", 0.8333, 1.0, 0.4599], ["Ga", 0.6667, 0.1667, 0.4599], ["Ga", 0.8333, 0.5, 0.4599], ["Ga", 0.0, 0.8333, 0.4599], ["Ga", 1.0, 0.3333, 0.4599], ["N", 0.0, 0.5, 0.4454], ["N", 0.1667, 0.8333, 0.4454], ["N", 0.0, 0.0, 0.4454], ["N", 0.1667, 0.3333, 0.4454], ["N", 0.3333, 0.6667, 0.4454], ["N", 0.3333, 0.1667, 0.4454], ["N", 0.5, 0.5, 0.4454], ["N", 0.6667, 0.8333, 0.4454], ["N", 0.5, 0.0, 0.4454], ["N", 0.6667, 0.3333, 0.4454], ["N", 0.8333, 0.6667, 0.4454], ["N", 0.8333, 0.1667, 0.4454], ["Ga", 0.0, 0.5, 0.4009], ["Ga", 0.1667, 0.8333, 0.4009], ["Ga", 0.0, 0.0, 0.4009], ["Ga", 0.1667, 0.3333, 0.4009], ["Ga", 0.3333, 0.6667, 0.4009], ["Ga", 0.3333, 0.1667, 0.4009], ["Ga", 0.5, 0.5, 0.4009], ["Ga", 0.6667, 0.8333, 0.4009], ["Ga", 0.5, 0.0, 0.4009], ["Ga", 0.6667, 0.3333, 0.4009], ["Ga", 0.8333, 0.6667, 0.4009], ["Ga", 0.8333, 0.1667, 0.4009], ["N", 0.1667, 0.6667, 0.3864], ["N", 0.3333, 1.0, 0.3864], ["N", 0.1667, 0.1667, 0.3864], ["N", 0.3333, 0.5, 0.3864], ["N", 0.5, 0.8333, 0.3864], ["N", 0.5, 0.3333, 0.3864], ["N", 0.6667, 0.6667, 0.3864], ["N", 0.8333, 1.0, 0.3864], ["N", 0.6667, 0.1667, 0.3864], ["N", 0.8333, 0.5, 0.3864], ["N", 0.0, 0.8333, 0.3864], ["N", 1.0, 0.3333, 0.3864], ["H", 0.3333, 1.0, 0.3633], ["H", 0.1667, 0.1667, 0.3633], ["H", 0.3333, 0.5, 0.3633], ["H", 0.5, 0.8333, 0.3633], ["H", 0.6667, 0.6667, 0.3633], ["H", 0.6667, 0.1667, 0.3633], ["H", 0.8333, 0.5, 0.3633], ["H", 0.0, 0.8333, 0.3633], ["H", 1.0, 0.3333, 0.3633], ["Ga", 0.9955, 0.4924, 0.9992], ["Ga", 0.1719, 0.8397, 0.9997], ["Ga", 0.0051, 0.9995, 0.996], ["Ga", 0.1716, 0.3376, 0.9987], ["Ga", 0.3349, 0.6682, 0.999], ["Ga", 0.3366, 0.1731, 0.001], ["Ga", 0.5021, 0.5049, 0.0003], ["Ga", 0.667, 0.8362, 0.0005], ["Ga", 0.4999, 0.0027, 0.0023], ["Ga", 0.6685, 0.3349, 0.0015], ["Ga", 0.8363, 0.6675, 0.0026], ["Ga", 0.8326, 0.1648, 0.9991], ["N", 0.1637, 0.6658, 0.0126], ["N", 0.3345, 0.0045, 0.0153], ["N", 0.1659, 0.168, 0.0135], ["N", 0.335, 0.5025, 0.0152], ["N", 0.499, 0.8353, 0.0153], ["N", 0.5039, 0.3385, 0.0154], ["N", 0.6706, 0.6713, 0.015], ["N", 0.8389, 0.001, 0.0128], ["N", 0.6696, 0.1689, 0.0152], ["N", 0.8356, 0.4994, 0.0153], ["N", 0.0033, 0.8359, 0.0144], ["N", 0.001, 0.3295, 0.014], ["Ga", 0.1662, 0.6664, 0.058], ["Ga", 0.3332, 0.0005, 0.0593], ["Ga", 0.1656, 0.1667, 0.0581], ["Ga", 0.3333, 0.5001, 0.0589], ["Ga", 0.4994, 0.833, 0.0591], ["Ga", 0.5004, 0.3342, 0.0592], ["Ga", 0.6667, 0.6672, 0.0591], ["Ga", 0.8351, 0.0004, 0.0579], ["Ga", 0.6676, 0.1672, 0.0592], ["Ga", 0.834, 0.4997, 0.0593], ["Ga", 0.0008, 0.8348, 0.0586], ["Ga", 0.0004, 0.3325, 0.0584], ["N", 0.0, 0.5, 0.0735], ["N", 0.1667, 0.8333, 0.0735], ["N", 0.0, 0.0, 0.0735], ["N", 0.1667, 0.3333, 0.0735], ["N", 0.3333, 0.6667, 0.0735], ["N", 0.3333, 0.1667, 0.0735], ["N", 0.5, 0.5, 0.0735], ["N", 0.6667, 0.8333, 0.0735], ["N", 0.5, 0.0, 0.0735], ["N", 0.6667, 0.3333, 0.0735], ["N", 0.8333, 0.6667, 0.0735], ["N", 0.8333, 0.1667, 0.0735], ["Ga", 0.0, 0.5, 0.1179], ["Ga", 0.1667, 0.8333, 0.1179], ["Ga", 0.0, 0.0, 0.1179], ["Ga", 0.1667, 0.3333, 0.1179], ["Ga", 0.3333, 0.6667, 0.1179], ["Ga", 0.3333, 0.1667, 0.1179], ["Ga", 0.5, 0.5, 0.1179], ["Ga", 0.6667, 0.8333, 0.1179], ["Ga", 0.5, 0.0, 0.1179], ["Ga", 0.6667, 0.3333, 0.1179], ["Ga", 0.8333, 0.6667, 0.1179], ["Ga", 0.8333, 0.1667, 0.1179], ["N", 0.1667, 0.6667, 0.1324], ["N", 0.3333, 1.0, 0.1324], ["N", 0.1667, 0.1667, 0.1324], ["N", 0.3333, 0.5, 0.1324], ["N", 0.5, 0.8333, 0.1324], ["N", 0.5, 0.3333, 0.1324], ["N", 0.6667, 0.6667, 0.1324], ["N", 0.8333, 1.0, 0.1324], ["N", 0.6667, 0.1667, 0.1324], ["N", 0.8333, 0.5, 0.1324], ["N", 0.0, 0.8333, 0.1324], ["N", 1.0, 0.3333, 0.1324], ["Ga", 0.1667, 0.6667, 0.1768], ["Ga", 0.3333, 1.0, 0.1768], ["Ga", 0.1667, 0.1667, 0.1768], ["Ga", 0.3333, 0.5, 0.1768], ["Ga", 0.5, 0.8333, 0.1768], ["Ga", 0.5, 0.3333, 0.1768], ["Ga", 0.6667, 0.6667, 0.1768], ["Ga", 0.8333, 1.0, 0.1768], ["Ga", 0.6667, 0.1667, 0.1768], ["Ga", 0.8333, 0.5, 0.1768], ["Ga", 0.0, 0.8333, 0.1768], ["Ga", 1.0, 0.3333, 0.1768], ["N", 0.0, 0.5, 0.1913], ["N", 0.1667, 0.8333, 0.1913], ["N", 0.0, 0.0, 0.1913], ["N", 0.1667, 0.3333, 0.1913], ["N", 0.3333, 0.6667, 0.1913], ["N", 0.3333, 0.1667, 0.1913], ["N", 0.5, 0.5, 0.1913], ["N", 0.6667, 0.8333, 0.1913], ["N", 0.5, 0.0, 0.1913], ["N", 0.6667, 0.3333, 0.1913], ["N", 0.8333, 0.6667, 0.1913], ["N", 0.8333, 0.1667, 0.1913], ["Ga", 0.0, 0.5, 0.2357], ["Ga", 0.1667, 0.8333, 0.2357], ["Ga", 0.0, 0.0, 0.2357], ["Ga", 0.1667, 0.3333, 0.2357], ["Ga", 0.3333, 0.6667, 0.2357], ["Ga", 0.3333, 0.1667, 0.2357], ["Ga", 0.5, 0.5, 0.2357], ["Ga", 0.6667, 0.8333, 0.2357], ["Ga", 0.5, 0.0, 0.2357], ["Ga", 0.6667, 0.3333, 0.2357], ["Ga", 0.8333, 0.6667, 0.2357], ["Ga", 0.8333, 0.1667, 0.2357], ["N", 0.1667, 0.6667, 0.2503], ["N", 0.3333, 1.0, 0.2503], ["N", 0.1667, 0.1667, 0.2503], ["N", 0.3333, 0.5, 0.2503], ["N", 0.5, 0.8333, 0.2503], ["N", 0.5, 0.3333, 0.2503], ["N", 0.6667, 0.6667, 0.2503], ["N", 0.8333, 1.0, 0.2503], ["N", 0.6667, 0.1667, 0.2503], ["N", 0.8333, 0.5, 0.2503], ["N", 0.0, 0.8333, 0.2503], ["N", 1.0, 0.3333, 0.2503], ["H", 0.3333, 1.0, 0.2734], ["H", 0.1667, 0.1667, 0.2734], ["H", 0.3333, 0.5, 0.2734], ["H", 0.5, 0.8333, 0.2734], ["H", 0.6667, 0.6667, 0.2734], ["H", 0.6667, 0.1667, 0.2734], ["H", 0.8333, 0.5, 0.2734], ["H", 0.0, 0.8333, 0.2734], ["H", 1.0, 0.3333, 0.2734], ["Ti", 0.2678, 0.5191, 0.8649], ["Sc", 0.1583, 0.5214, 0.9337], ["O", 0.5607, 0.8923, 0.7384], ["N", 0.3341, 0.3034, 0.7924], ["N", 0.4887, 0.4923, 0.6782], ["O", 0.8758, 0.7657, 0.8351], ["Ti", 0.6539, 0.0467, 0.8236], ["O", 0.5306, 0.845, 0.9111], ["N", 0.3508, 0.1172, 0.846], ["O", 0.842, 0.4405, 0.9001], ["O", 0.9968, 0.9927, 0.6809], ["N", 0.3494, 0.1998, 0.9582], ["Ti", 0.1994, 0.3515, 0.8068], ["Ti", 0.2119, 0.0627, 0.9341], ["Ti", 0.2382, 0.1894, 0.8652], ["N", 0.2171, 0.2028, 0.9079], ["O", 0.8231, 0.1896, 0.8458], ["O", 0.3637, 0.0628, 0.9098], ["Sc", 0.4742, 0.5004, 0.7646], ["Sc", 0.9447, 0.1353, 0.8717], ["O", 0.9741, 0.4326, 0.9583], ["Ti", 0.1695, 0.6693, 0.6905], ["N", 0.8281, 0.9922, 0.7284], ["Ti", 0.5158, 0.2084, 0.9339], ["O", 0.9475, 0.2713, 0.9043], ["O", 0.1531, 0.5479, 0.8874], ["Ti", 0.3426, 0.3605, 0.9329], ["Ti", 0.7153, 0.9099, 0.7626], ["Sc", 0.8381, 0.3484, 0.7051], ["N", 0.6417, 0.5051, 0.7956], ["Ti", 0.4847, 0.6388, 0.6977], ["O", 0.0345, 0.2253, 0.7922], ["Sc", 0.1664, 0.4889, 0.7443], ["O", 0.0041, 0.8521, 0.7316], ["O", 0.9865, 0.7964, 0.8973], ["O", 0.6866, 0.9107, 0.8273], ["O", 0.7759, 0.4781, 0.7327], ["O", 0.0265, 0.4576, 0.7796], ["O", 0.1896, 0.9875, 0.7886], ["Ti", 0.497, 0.1481, 0.7003], ["O", 0.8483, 0.6509, 0.9604], ["N", 0.9737, 0.2982, 0.7326], ["N", 0.7054, 0.6391, 0.9063], ["N", 0.6247, 0.2841, 0.8491], ["Sc", 0.3909, 0.7075, 0.802], ["O", 0.1693, 0.8346, 0.6778], ["N", 0.6321, 0.6702, 0.8537], ["O", 0.2029, 0.1725, 0.7318], ["N", 0.5196, 0.5286, 0.9575], ["O", 0.7561, 0.3064, 0.7835], ["Ti", 0.4911, 0.1157, 0.8731], ["Sc", 0.0277, 0.6393, 0.8798], ["O", 0.0311, 0.984, 0.9541], ["Ti", 0.5397, 0.5127, 0.8817], ["O", 0.1571, 0.294, 0.6812], ["N", 0.5253, 0.3614, 0.9119], ["Sc", 0.5776, 0.8315, 0.868], ["Ti", 0.4941, 0.686, 0.9376], ["Ti", 0.7783, 0.4768, 0.7758], ["O", 0.0743, 0.6557, 0.9259], ["O", 0.6369, 0.6448, 0.7256], ["Ti", 0.3084, 0.1437, 0.7661], ["Ti", 0.9081, 0.2692, 0.773], ["O", 0.4778, 0.9314, 0.7978], ["Ti", 0.8021, 0.3391, 0.8629], ["O", 0.794, 0.6458, 0.6794], ["Ti", 0.82, 0.7829, 0.8742], ["N", 0.8338, 0.1594, 0.681], ["Sc", 0.8358, 0.8229, 0.7053], ["Sc", 0.1748, 0.9874, 0.7066], ["O", 0.0644, 0.0589, 0.8571], ["Ti", 0.9688, 0.1558, 0.705], ["Ti", 0.322, 0.3108, 0.7022], ["O", 0.673, 0.3454, 0.9588], ["O", 0.349, 0.5037, 0.7253], ["Ti", 0.6543, 0.9861, 0.7012], ["N", 0.5144, 0.0119, 0.6791], ["O", 0.792, 0.1425, 0.9572], ["O", 0.6581, 0.3413, 0.6799], ["O", 0.4875, 0.3622, 0.7294], ["N", 0.3388, 0.6606, 0.9564], ["N", 0.3895, 0.5251, 0.9021], ["N", 0.007, 0.5071, 0.6804], ["Ti", 0.0092, 0.7659, 0.9379], ["O", 0.4682, 0.1668, 0.7889], ["O", 0.7403, 0.0753, 0.7801], ["Ti", 0.6511, 0.4976, 0.7048], ["O", 0.2293, 0.7417, 0.7916], ["O", 0.5025, 0.0266, 0.9604], ["O", 0.9266, 0.4987, 0.8434], ["O", 0.4012, 0.6853, 0.8476], ["O", 0.1795, 0.8755, 0.9579], ["O", 0.1841, 0.6624, 0.7297], ["Ti", 0.6666, 0.5162, 0.9377], ["Ti", 0.6232, 0.0043, 0.9369], ["N", 0.3705, 0.0553, 0.7339], ["N", 0.6432, 0.8239, 0.681], ["O", 0.8237, 0.839, 0.7812], ["O", 0.172, 0.3203, 0.8516], ["O", 0.424, 0.3804, 0.8515], ["N", 0.3424, 0.1739, 0.6801], ["O", 0.1799, 0.5167, 0.8259], ["O", 0.146, 0.754, 0.8434], ["O", 0.6566, 0.1725, 0.7247], ["O", 0.2993, 0.5117, 0.78], ["Sc", 0.5382, 0.0642, 0.7607], ["O", 0.641, 0.8455, 0.9594], ["Ti", 0.8388, 0.3034, 0.929], ["Ti", 0.0803, 0.6077, 0.8124], ["Ti", 0.7053, 0.6928, 0.8134], ["N", 0.6466, 0.1608, 0.9105], ["O", 0.9428, 0.6358, 0.7876], ["O", 0.7978, 0.9342, 0.8828], ["Ti", 0.4823, 0.2894, 0.8225], ["Sc", 0.3039, 0.9283, 0.8198], ["N", 0.5111, 0.981, 0.8544], ["Sc", 0.9985, 0.834, 0.7762], ["O", 0.5626, 0.7053, 0.7846], ["O", 0.2021, 0.3671, 0.9566], ["O", 0.3331, 0.6595, 0.6771]]}, "definitions": "The barrier for holes is the channel's valence edge less the insulator's, and that for electrons is the insulator's conduction edge less the channel's. By our own rule, the glass's valence edge passes over one filled level for every 20 anions, which in oxides usually puts it 0.2 to 0.7 eV under the highest, and with nitrogen can put it further. Its conduction edge passes over up to as many empty levels that are spread over fewer than ten atoms.", "run_times": ["r²SCAN and HSE06 on the channel's crystal (4 atoms): 11 s on 16 vCPUs (Intel Xeon).", "melt, quench and vibrations of the glass with PET-MAD, 6 runs (107 atoms): 2,523 to 2,847 s each on 4 vCPUs (AMD EPYC).", "r²SCAN relaxation of the glass in the DFT code, 6 runs (107 atoms): 175 to 436 s each on 16 vCPUs (AMD EPYC).", "levels of the glass in the DFT code, once with HSE06 and twice with dielectric-dependent PBE0, 6 runs (107 atoms): 275 to 639 s each on 16 vCPUs (AMD EPYC, Intel Xeon).", "melt and quench of the insulator on the channel with PET-MAD, 10 runs (288 atoms): 622 to 2,831 s each on 16 vCPUs (AMD EPYC, Intel Xeon).", "r²SCAN relaxation of the stack in the DFT code, 10 runs (378 atoms): 328 to 604 s each on 16 vCPUs (AMD EPYC)."]}